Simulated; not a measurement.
{"material": "amorphous Nb₄₈Hf₃₀Ta₁₄Ti₈ oxide", "family": "optical oxide films and glasses", "design": {"base": "Nb", "second": "Ti", "second_percent": 8, "third": "Ta", "third_percent": 14, "fourth": "Hf", "fourth_percent": 30}, "nominal_atomic_percent": {"Hf": 9.06, "Nb": 14.5, "O": 69.79, "Ta": 4.23, "Ti": 2.42}, "method": "One cell of this glass, which learned potentials quenched from the melt and DFT then relaxed. One cell's values scatter about the glass's. Springs kept the hot anions from pairing. So fast a quench leaves more disorder than a real glass has, and the composition may really crystallise or unmix. VASP then calculated the cells in r²SCAN+rVV10 at one k-point, without spin. A cell counts as relaxed if no force is over 0.15 eV/Å. A learned potential proposes how the ions follow a strain or a field, and directions in which it slides are pinned. That can leave one cell's modulus a fifth too high. The moduli are Voigt's averages, an upper bound. Neighbours are counted within 1.32 times the cation's usual distance to its three nearest anions, and their means are over the cations. The mean bond length averages each kind of bond's median. The formation energy is from the elements' crystals and molecules, whose runs had their own cutoff and k-meshes, with no correction. The electrons' responses are plain r²SCAN's. The spectrum is of independent electrons on a finer mesh, with the empty bands raised by HSE06's shift. Tauc's line is fitted where α is 30,000 to 200,000 per cm, and no gap is given where it ends well below the cells' lowest transitions. The index is at 633 nm, from ε∞ in a finite field, with that spectrum's dispersion.", "check_against_measurements": {"summary": "Against measurements on dense films and bulk glasses of oxides and oxynitrides, this method's mean error, and its root-mean-square error in a change, were: density 1% low and 5% (45 cases); Young's modulus 18% low and 21% (29 cases); index 1% high and 3% (34 cases); dielectric constant κ 3% low and 37% (76 cases); Tauc gap 13% low and 23% (31 cases, and 1 with no value). Over amorphous materials of all sorts, they were 1% high and 2% for 50 bond lengths, and 1% high and 13% for 53 coordination numbers. No formation energy or thermal conductivity was compared.", "properties": {"density": {"bar": "met", "least_change_taken_as_resolved": "12%"}, "Young's modulus": {"bar": "missed, with an error in a change of 21% (23% among films), against a bar of 11% and 64% for predicting no change", "least_change_taken_as_resolved": "26%"}, "refractive index": {"bar": "missed, with an error in a change of 4.1% among films, against a bar of 3.5% and 19% for predicting no change", "least_change_taken_as_resolved": "7%"}, "dielectric constant κ": {"bar": "missed, with an error in a change of 37% (45% among films), against a bar of 15% and 90% for predicting no change", "least_change_taken_as_resolved": "57%"}, "Tauc gap": {"bar": "missed, with an error in a change of 23%, against a bar of 9% and 39% for predicting no change", "least_change_taken_as_resolved": "26%"}, "mean bond length": {"bar": "missed, with an error in a change of 2.7% among films, against a bar of 2% and 22% for predicting no change", "least_change_taken_as_resolved": "4%"}, "mean coordination number": {"bar": "missed, with an error in a change of 13% (15% among films), against a bar of 10% and 69% for predicting no change", "least_change_taken_as_resolved": "17%"}}}, "atoms_in_the_cell": {"Hf": 9, "Nb": 14, "O": 67, "Ta": 4, "Ti": 2}, "density_g_per_cm3": 6.26, "youngs_modulus_gpa": 100.782, "mean_coordination": 5.828, "mean_bond_length_angstrom": 2.011, "formation_energy_ev_per_atom": -3.159, "bulk_modulus_gpa": 55.981, "shear_modulus_gpa": 41.994, "failures": [], "structure_from_the_learned_potential": {"cubic_cell_side_angstrom": 10.816, "positions_angstrom": {"Hf": [[8.518, 3.277, 0.431], [7.221, 8.323, 7.499], [6.736, 9.484, 4.187], [0.599, 9.516, 8.925], [9.578, 6.303, 9.868], [8.572, 1.331, 3.167], [0.478, 5.281, 6.488], [2.801, 1.188, 10.807], [10.401, 0.36, 5.546]], "Nb": [[4.975, 4.382, 0.329], [9.069, 6.704, 4.545], [2.188, 2.521, 7.101], [4.623, 6.526, 5.704], [3.915, 1.372, 4.168], [7.082, 4.159, 5.278], [3.823, 9.246, 9.033], [1.406, 8.408, 6.082], [9.308, 3.324, 7.935], [1.184, 4.505, 0.423], [10.403, 3.941, 3.643], [6.618, 5.406, 8.654], [5.439, 1.893, 9.026], [4.179, 9.32, 1.652]], "O": [[7.877, 10.231, 8.275], [3.523, 5.842, 4.271], [9.499, 4.776, 5.391], [10.327, 0.316, 3.385], [1.001, 3.567, 2.386], [0.144, 7.01, 5.311], [2.486, 0.338, 3.875], [1.539, 2.798, 10.727], [5.989, 1.507, 7.26], [8.028, 9.66, 0.063], [7.848, 7.051, 8.958], [0.839, 5.678, 9.728], [1.284, 6.9, 7.468], [5.429, 0.305, 4.123], [9.052, 1.54, 7.016], [4.067, 0.336, 1.478], [3.606, 2.188, 5.854], [1.216, 1.086, 6.428], [6.408, 6.371, 7.027], [5.567, 8.759, 2.668], [0.217, 3.233, 7.156], [9.008, 3.281, 2.45], [10.7, 9.625, 7.008], [4.328, 4.929, 1.915], [4.006, 6.332, 7.54], [4.586, 8.734, 10.791], [8.481, 7.743, 6.032], [10.549, 9.108, 1.69], [8.321, 8.099, 3.41], [2.239, 4.495, 7.373], [6.538, 9.797, 6.199], [3.585, 2.914, 3.154], [5.629, 5.961, 10.143], [3.118, 4.875, 10.233], [2.94, 1.965, 8.64], [7.547, 3.904, 7.155], [2.387, 9.352, 7.621], [2.191, 10.272, 10.007], [10.061, 4.673, 0.441], [9.539, 2.52, 9.55], [8.334, 0.112, 5.04], [10.447, 8.028, 9.62], [3.064, 7.891, 5.546], [5.419, 3.829, 8.83], [4.429, 2.537, 10.799], [7.765, 10.34, 2.593], [1.325, 4.422, 4.693], [10.022, 2.305, 4.585], [5.73, 7.742, 4.986], [1.963, 5.692, 1.739], [7.219, 2.594, 4.33], [9.856, 5.274, 7.955], [8.704, 7.082, 0.791], [5.318, 4.596, 5.487], [7.48, 5.648, 4.213], [1.443, 0.646, 1.441], [8.106, 4.568, 9.549], [7.09, 1.718, 9.778], [4.553, 0.241, 9.466], [6.671, 3.842, 0.892], [2.457, 8.858, 2.304], [10.054, 5.774, 3.137], [8.677, 1.315, 0.974], [2.713, 7.698, 9.559], [10.261, 0.08, 9.682], [0.779, 9.538, 4.666], [5.269, 8.642, 8.136]], "Ta": [[8.742, 8.744, 1.563], [2.608, 6.017, 8.775], [1.063, 10.182, 2.667], [2.693, 4.635, 3.145]], "Ti": [[8.57, 0.352, 10.081], [7.456, 0.48, 6.814]]}}, "structure_relaxed_by_dft": {"cubic_cell_side_angstrom": 10.838, "positions_angstrom": {"Hf": [[8.548, 3.296, 0.442], [7.238, 8.358, 7.512], [6.768, 9.493, 4.196], [0.606, 9.537, 8.933], [9.598, 6.315, 9.884], [8.602, 1.335, 3.171], [0.473, 5.291, 6.513], [2.812, 1.191, 10.834], [10.424, 0.34, 5.537]], "Nb": [[4.986, 4.4, 0.327], [9.091, 6.712, 4.558], [2.185, 2.526, 7.108], [4.644, 6.542, 5.734], [3.919, 1.352, 4.169], [7.096, 4.153, 5.295], [3.825, 9.285, 9.036], [1.411, 8.42, 6.094], [9.326, 3.329, 7.964], [1.196, 4.534, 0.442], [10.416, 3.951, 3.66], [6.641, 5.417, 8.657], [5.465, 1.904, 9.058], [4.209, 9.349, 1.65]], "O": [[7.893, 10.254, 8.281], [3.533, 5.823, 4.322], [9.52, 4.781, 5.403], [10.36, 0.323, 3.387], [0.998, 3.589, 2.398], [0.13, 7.013, 5.331], [2.474, 0.337, 3.881], [1.576, 2.825, 10.794], [6.001, 1.511, 7.287], [8.048, 9.689, 0.065], [7.873, 7.05, 8.947], [0.839, 5.686, 9.743], [1.295, 6.917, 7.478], [5.431, 0.276, 4.125], [9.048, 1.566, 7.038], [4.085, 0.35, 1.492], [3.599, 2.162, 5.858], [1.194, 1.105, 6.434], [6.411, 6.401, 7.03], [5.624, 8.788, 2.64], [0.209, 3.247, 7.171], [9.021, 3.298, 2.461], [10.728, 9.647, 7.014], [4.314, 4.907, 1.922], [4.012, 6.335, 7.563], [4.584, 8.774, 10.798], [8.485, 7.785, 6.028], [10.56, 9.109, 1.702], [8.325, 8.092, 3.407], [2.232, 4.503, 7.416], [6.561, 9.823, 6.209], [3.567, 2.904, 3.171], [5.662, 5.968, 10.158], [3.124, 4.919, 10.281], [2.903, 1.956, 8.657], [7.564, 3.937, 7.177], [2.391, 9.385, 7.614], [2.197, 10.31, 9.999], [10.085, 4.696, 0.44], [9.578, 2.532, 9.585], [8.362, 0.107, 5.051], [10.469, 8.041, 9.62], [3.07, 7.891, 5.569], [5.44, 3.84, 8.852], [4.434, 2.549, 10.804], [7.81, 10.358, 2.608], [1.314, 4.414, 4.721], [10.032, 2.302, 4.593], [5.729, 7.765, 4.981], [1.961, 5.714, 1.768], [7.23, 2.578, 4.357], [9.872, 5.291, 7.971], [8.708, 7.093, 0.772], [5.336, 4.592, 5.513], [7.493, 5.655, 4.245], [1.442, 0.62, 1.423], [8.127, 4.57, 9.567], [7.116, 1.729, 9.816], [4.562, 0.257, 9.487], [6.688, 3.858, 0.873], [2.483, 8.885, 2.301], [10.073, 5.788, 3.146], [8.711, 1.328, 0.981], [2.72, 7.736, 9.556], [10.281, 0.074, 9.691], [0.774, 9.538, 4.662], [5.274, 8.668, 8.133]], "Ta": [[8.747, 8.75, 1.571], [2.602, 6.035, 8.8], [1.067, 10.185, 2.667], [2.7, 4.639, 3.173]], "Ti": [[8.598, 0.357, 10.118], [7.471, 0.489, 6.823]]}}, "run_times": ["melt and quench on the learned potential PET-MAD-S 1.6 (with VASP's single points, to correct its pressure), 6 runs (96 to 103 atoms): 5,033 to 9,786 s each on 4 vCPUs (AMD EPYC).", "r²SCAN+rVV10 relaxation in VASP, 6 runs (96 to 103 atoms): 759 to 3,354 s each on 16 vCPUs (AMD EPYC, Intel Xeon).", "r²SCAN response to a field in VASP, 4 runs (96 to 103 atoms): 2,260 to 4,670 s each on 16 vCPUs (AMD EPYC, Intel Xeon).", "r²SCAN+rVV10 force constants in VASP, 4 runs (96 to 103 atoms): 520 to 2,391 s each on 16 vCPUs (AMD EPYC, Intel Xeon).", "r²SCAN+rVV10 elastic constants in VASP, 5 runs (96 to 103 atoms): 941 to 2,100 s each on 16 vCPUs (AMD EPYC, Intel Xeon).", "HSE06 levels in VASP, 4 runs (96 to 103 atoms): 150 to 534 s each on 16 vCPUs (AMD EPYC, Intel Xeon).", "r²SCAN optical spectrum in VASP, 4 runs (96 to 103 atoms): 590 to 1,014 s each on 16 vCPUs (AMD EPYC).", "r²SCAN response to a field in VASP (again, by damped steps, as the Born charges had missed their sum rule) (103 atoms): 6,257 s on 16 vCPUs (AMD EPYC).", "r²SCAN+rVV10 elastic constants in VASP, with no result: 2,054 s on 16 vCPUs (AMD EPYC)."]}